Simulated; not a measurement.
{"series": "CH3CH(CH3)NCCH2*, on the clean faces of conductors", "what_changes": "the face", "about": "These values are gathered from the members' own records, and the series may have further members that aren't given here. A pair of members is compared in the methods that have both. The methods disagree on it if two put it in opposite orders, each by more than any stated margin, and it's otherwise too close to tell if one is within that margin. Signs are counted likewise. A percentage is null where the mean size is within the margin. Agreement between methods doesn't show that they're right.", "quantities": [{"quantity": "the energy of CH3CH(CH3)NCCH2(g) → CH3CH(CH3)NCCH2*, in eV", "methods_and_checks": ["Plane-wave PAW DFT. rev-vdW-DF2 made the structures and vibrations, from starts that learned potentials proposed, and r²SCAN+rVV10, optB88-vdW and RPBE are single points on those structures. optB88-vdW is close kin to rev-vdW-DF2, so their agreement shows little, and RPBE has no dispersion, so it binds large fragments too weakly. A star marks what is adsorbed. Each fragment is alone in its cell on a clean face, where a film that grows is crowded and rough. Energies are electronic, with no zero-point energy unless they say so. Against 9 binding energies of H, O and small molecules on Ru, Rh and Ir, derived from measurements, the mean absolute error was 0.33 eV (29% of the mean size) in rev-vdW-DF2, 0.49 (43%) in r²SCAN+rVV10, 0.33 (29%) in optB88-vdW and 0.29 (25%) in RPBE. In rev-vdW-DF2, all of them were too strong. RPBE's error is mostly that of NH₃ and two alkanes, which it binds too weakly or not at all. In rev-vdW-DF2, 7 differences between them of over 0.2 eV (0.61 on average) were 25% off, and 100% had the right sign. So rev-vdW-DF2 missed our pass mark (0.2 eV and 25%, with differences under 50% off and 85% right in sign). Trends between faces are barely tested. No measured case had a halogen, a precursor or a large ligand, or was on Mo or a compound."], "members": [{"member": "CoSi₂(111)", "rev-vdW-DF2": -2.45, "r²SCAN+rVV10": -2.84, "optB88-vdW": -2.4, "RPBE": -1.19}, {"member": "NiAl(110)", "rev-vdW-DF2": -1.86, "r²SCAN+rVV10": -2.13, "optB88-vdW": -1.87, "RPBE": -0.39}, {"member": "NiSi(010)", "rev-vdW-DF2": -2.9, "r²SCAN+rVV10": -3.32, "optB88-vdW": -2.9, "RPBE": -1.47}, {"member": "NiSi(111)", "rev-vdW-DF2": -2.68, "r²SCAN+rVV10": -3.0, "optB88-vdW": -2.69, "RPBE": -1.29}, {"member": "NiSi₂(111)", "rev-vdW-DF2": -2.23, "r²SCAN+rVV10": -2.48, "optB88-vdW": -2.24, "RPBE": -0.92}, {"member": "η₂-CuAl(001)", "rev-vdW-DF2": -2.71, "r²SCAN+rVV10": -2.79, "optB88-vdW": -2.86, "RPBE": -1.51}], "agreement": {"margin": 0.05, "all methods but RPBE": {"on_each_member's_sign": {"agree": 6, "disagree": 0}, "on_each_pair's_order": {"agree": 12, "disagree": 1, "too_close_to_tell": 2}}, "all methods": {"on_each_member's_sign": {"agree": 6, "disagree": 0}, "on_each_pair's_order": {"agree": 12, "disagree": 1, "too_close_to_tell": 2}}, "r²SCAN+rVV10 against rev-vdW-DF2": {"on_each_member's_sign": {"agree": 6, "disagree": 0}, "on_each_pair's_order": {"agree": 13, "disagree": 0, "too_close_to_tell": 2}, "mean_difference": -0.288, "mean_absolute_difference_as_percent_of_the_mean_size": 11.7, "mean_absolute_difference_in_changes_between_members_as_percent_of_their_mean_size": 31.6}, "optB88-vdW against rev-vdW-DF2": {"on_each_member's_sign": {"agree": 6, "disagree": 0}, "on_each_pair's_order": {"agree": 13, "disagree": 0, "too_close_to_tell": 2}, "mean_difference": -0.0217, "mean_absolute_difference_as_percent_of_the_mean_size": 1.6, "mean_absolute_difference_in_changes_between_members_as_percent_of_their_mean_size": 15.0}, "RPBE against rev-vdW-DF2": {"on_each_member's_sign": {"agree": 6, "disagree": 0}, "on_each_pair's_order": {"agree": 13, "disagree": 0, "too_close_to_tell": 2}, "mean_difference": 1.34, "mean_absolute_difference_as_percent_of_the_mean_size": 54.3, "mean_absolute_difference_in_changes_between_members_as_percent_of_their_mean_size": 28.2}}}]}